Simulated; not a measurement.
{"formula": "KPbNpCl6", "space_group": "P-31c", "property": "relaxed structure and formation energy", "method": {"name": "r²SCAN+rVV10", "program": "dft", "known_error": "On compounds of Pa to Cm in our tests, with or without rVV10, it missed over 50 measured formation enthalpies by 0.07 to 0.08 eV per atom and 147 volumes by 2.2% on average."}, "notes": ["A learned potential took the relaxation's first steps, and DFT finished it. No distortion of lower symmetry was looked for, except any that an order of spins or orbitals brings, so the crystal may be unstable against one.", "The values with spin–orbit coupling rest on a further run, with no atom moved and the spins started along c. All the others leave it out. With Pa to Cm we haven't tested the coupling's effect on the formation energy against measurement, and it can differ much between functionals and between programs.", "The hull is built from a list of measured and predicted phases of these elements, in the same method. Most of those were relaxed by a learned potential and then loosely by DFT, which in a few left the potential's cell as it was.", "In our tests the cohesive energies of Th to Cm missed by up to 1 eV per atom.", "Without spin–orbit coupling, which lowers free atoms of Tl, Pb, Bi and Po, the cohesive energy is too high.", "The formation energy is relative to bcc K, fcc Pb, α-Np and Cl₂ molecules.", "Our list of phases has no other structure of this formula, so none was compared.", "A partly filled 5f shell has several states in r²SCAN, and a calculation can end in one that is up to 0.1 eV per atom above the lowest, with another gap and another ranking of the magnetic orders.", "The moments on neptunium are the spins alone, without the orbital moment, which opposes the spin and is usually as large or larger. The real moments on neptunium, and their order, may be quite different, or they may vanish.", "Neptunium has no stable isotope, so this crystal is radioactive.", "Its gap is called direct or indirect in the zone of the magnetic cell, which is twice as large as the crystal's primitive cell and folds its bands. r²SCAN puts the filled 5f levels of neptunium too high and the empty ones too low, so the real gap may be much wider than r²SCAN's, as it was by 1.5 to 2 eV in our tests of three dioxides.", "With spin–orbit coupling a gap in r²SCAN+rVV10 is usually too narrow, so it needn't be nearer the real one than the gap without.", "r²SCAN+rVV10 can choose the wrong magnetic order, or give one to a crystal that really has none."], "caution": "Some of these results are doubtful; see the notes after them.", "structure": {"cell": {"a": 7.392, "c": 12.47}, "sites": [["K", "2b", 0, 0, 0], ["Pb", "2c", "1/3", "2/3", 0.25], ["Np", "2d", "2/3", "1/3", 0.25], ["Cl", "12i", 0.0142, 0.3669, 0.6281]], "relaxed_in": "r²SCAN+rVV10", "before_relaxation": {"source": "a calculated one from the Alexandria database", "space_group": "P-31c", "cell": {"a": 7.44, "c": 13.317}, "sites": [["K", "2b", 0, 0, 0], ["Pb", "2c", "1/3", "2/3", 0.25], ["Np", "2d", "2/3", "1/3", 0.25], ["Cl", "12i", 0.018, 0.3701, 0.6352]]}}, "values": {"formation_energy_eV_per_atom": -2.057, "energy_above_hull_meV_per_atom": 83, "cohesive_energy_eV_per_atom": 3.93, "band_gap_eV": 1.9, "gap_is_direct": true, "least_direct_gap_eV": 1.9, "density_g_per_cm3": 3.92, "volume_Å3_per_atom": 32.79, "magnetic_order": "antiferromagnetic", "kind_of_order_is_decided_in_this_method": true, "net_moment_μB_per_formula_unit": 0.0, "formation_energy_with_spin_orbit_eV_per_atom": -1.995, "band_gap_with_spin_orbit_eV": 1.63, "dimensions_of_bonding": 3, "is_polar": false, "nearest_neighbours_Å": {"Np–Cl": 2.75, "Pb–Cl": 2.89, "K–Cl": 3.1}, "neighbours": {"K": "6 Cl at 3.10 Å [KCl₆ octahedron, angles 84 to 96°]", "Pb": "6 Cl at 2.89 Å [PbCl₆ octahedron, angles 79 to 95°]", "Np": "6 Cl at 2.75 Å [NpCl₆ octahedron, angles 84 to 92°]", "Cl": "1 Np at 2.75 Å, 1 Pb at 2.89 Å and 1 K at 3.10 Å"}, "lowest_mixture_of_other_formulas": [{"formula": "K2NpCl5", "space_group": "Pnma", "share_of_atoms": 0.444, "formation_energy_eV_per_atom": -2.452, "structure_is_by_analogy": true}, {"formula": "PbCl2", "space_group": "Pnma", "share_of_atoms": 0.333, "formation_energy_eV_per_atom": -1.464, "structure_is_from": "the Materials Project"}, {"formula": "NpCl3", "space_group": "P6_3/m", "share_of_atoms": 0.222, "formation_energy_eV_per_atom": -2.533, "structure_is_from": "the Materials Project"}], "energy_above_that_mixture_meV_per_atom": 83}, "notes_on_the_results": {"notes": ["Through its 6 Cl, Pb shares edges with 3 Np. Through its 6 Cl, Np shares edges with 3 Pb. That count leaves out K.", "In its magnetic order, a distortion strains the crystal by up to 0.8% and shifts atoms by up to 0.03 Å, which is averaged out in the structure that is given.", "Its band edges weren't searched for again with spin–orbit coupling, so its gap with that may be too wide."]}, "run_times": {"relaxation_and_ground_state": ["The learned potential PET-OMat, first guess at the structure, which DFT may not use (18 atoms): 7 s on 4 vCPUs (AMD EPYC).", "r²SCAN+rVV10 single point, 4 runs (18 atoms, spin-polarised): from 1.9 min (18 k-points, light settings) to 2.8 min (18 k-points) on 4 vCPUs (Intel Xeon), summing to 9.7 min.", "r²SCAN+rVV10 single point, 7 runs (spin-polarised): from 40 s (36 atoms, 6 k-points, light settings) to 2.3 min (36 atoms, 45 k-points) on 16 vCPUs (Intel Xeon), summing to 9.9 min.", "r²SCAN+rVV10 single point, 2 runs (36 atoms, 45 k-points, spin-polarised): 12 to 16 min each on 32 vCPUs (Intel Xeon).", "r²SCAN+rVV10 relaxation, 3 runs (spin-polarised): from 2.2 min (18 atoms, 18 k-points, 7 steps) to 8.6 min (36 atoms, 12 k-points, 2 steps) on 16 vCPUs (Intel Xeon), summing to 18 min.", "r²SCAN+rVV10 relaxation (36 atoms, 12 k-points, spin-polarised, 6 steps): 9.6 min on 32 vCPUs (Intel Xeon).", "r²SCAN+rVV10 single point with band energies, 3 runs (36 atoms, spin-polarised): from 9.4 min (6 k-points, bands at 14 k-points) to 20 min (45 k-points, bands at 57 k-points) on 16 vCPUs (Intel Xeon), summing to 43 min.", "r²SCAN+rVV10+SOC single point with band energies (36 atoms, 6 k-points, bands at 14 k-points): 28 min on 16 vCPUs (Intel Xeon).", "Together these used 47 vCPU-hours."]}}